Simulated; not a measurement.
{"formula": "Ag6TaF12", "space_group": "R-3", "property": "shifts of the vibrations at Γ with pressure", "method": {"name": "harmonic modes at Γ, from force constants by displacements in r²SCAN, in cells with 2% less and more volume, with the shape and atoms relaxed, in the same magnetic order", "program": "The DFT code, with our own scripts for the modes and their slopes", "known_error": "In our only test on a metal, Sb, the slope was nearly twice the measured one, while in 14 insulators without moments, half of 62 measured slopes, all under 10 cm⁻¹ per GPa, were met within 0.4."}, "notes": ["A Grüneisen parameter is −d ln ν/d ln V, and a slope is that times the frequency over the bulk modulus, both at zero pressure and 0 K.", "Under 50 cm⁻¹ neither a Grüneisen parameter nor a slope counts as a value, since a small error in the forces can change them much.", "In our tests, two codes' Grüneisen parameters differed by up to 0.15 for lines above 170 cm⁻¹, and mostly by up to 0.4 for those from 90 to 150, and none under 90 was compared. For a line near 90 cm⁻¹ that pressure softens fast, they were −5.9 and −4.4.", "In our tests on 20 non-magnetic metals in r²SCAN, 1.5 times the k-points along each axis changed the highest line's Grüneisen parameter by 3% or less in 18, and by 10 and 14% in the other two.", "The k-points can move a metal's low modes far: in our tests a denser mesh raised one by half in one metal, and made a large imaginary one real in another.", "The values leave out spin–orbit coupling.", "The remaining notes are on the crystal's structure and ground state.", "Without a U, r²SCAN can turn an insulating oxide or halide with moments into a metal.", "r²SCAN can give a metal moments that are too large, or that the real one lacks, and can choose the wrong order."], "caution": "Some of these results are doubtful; see the notes after them.", "structure": {"cell": {"a": 10.246, "c": 9.966}, "sites": [["Ag", "18f", 0.0296, 0.2393, 0.6376], ["Ta", "3a", 0, 0, 0], ["F", "18f", 0.0145, 0.2306, 0.3935], ["F", "18f", 0.0586, 0.1733, 0.8902]], "relaxed_in": "r²SCAN", "starting_structure": "a calculated one from the Alexandria database"}, "values": {"highest_mode_slope_cm-1_per_GPa": 2.5, "highest_mode_gruneisen_parameter": 0.16, "least_gruneisen_parameter_of_modes_from_50_cm-1": -1.6, "modes": [{"frequency_cm-1": 44, "symmetry": "Ag", "allowed_in": "Raman", "gruneisen_parameter": null, "slope_cm-1_per_GPa": null, "kinetic_energy_and_motion": "Ag 55%, F 45%"}, {"frequency_cm-1": 46, "symmetry": "Eg", "allowed_in": "Raman", "gruneisen_parameter": null, "slope_cm-1_per_GPa": null, "kinetic_energy_and_motion": "Ag 86%"}, {"frequency_cm-1": 48, "symmetry": "Au", "allowed_in": "infrared", "gruneisen_parameter": null, "slope_cm-1_per_GPa": null, "kinetic_energy_and_motion": "Ag 87%"}, {"frequency_cm-1": 48, "symmetry": "Eu", "allowed_in": "infrared", "gruneisen_parameter": null, "slope_cm-1_per_GPa": null, "kinetic_energy_and_motion": "Ta 39%, F 31%, Ag 30%; shifts TaF₆ groups"}, {"frequency_cm-1": 49, "symmetry": "Ag", "allowed_in": "Raman", "gruneisen_parameter": null, "slope_cm-1_per_GPa": null, "kinetic_energy_and_motion": "F 61%, Ag 39%; turns TaF₆ groups"}, {"frequency_cm-1": 49, "symmetry": "Eg", "allowed_in": "Raman", "gruneisen_parameter": null, "slope_cm-1_per_GPa": null, "kinetic_energy_and_motion": "Ag 73%, F 27%"}, {"frequency_cm-1": 59, "symmetry": "Eu", "allowed_in": "infrared", "gruneisen_parameter": -1.6, "slope_cm-1_per_GPa": -2.1, "kinetic_energy_and_motion": "Ag 83%"}, {"frequency_cm-1": 66, "symmetry": "Ag", "allowed_in": "Raman", "gruneisen_parameter": 0.3, "slope_cm-1_per_GPa": 0.5, "kinetic_energy_and_motion": "Ag 92%"}, {"frequency_cm-1": 69, "symmetry": "Au", "allowed_in": "infrared", "gruneisen_parameter": 4.2, "slope_cm-1_per_GPa": 6.5, "kinetic_energy_and_motion": "Ta 47%, F 30%, Ag 23%; shifts TaF₆ groups"}, {"frequency_cm-1": 71, "symmetry": "Eg", "allowed_in": "Raman", "gruneisen_parameter": 3.6, "slope_cm-1_per_GPa": 5.6, "kinetic_energy_and_motion": "F 84%, Ag 16%; turns TaF₆ groups"}, {"frequency_cm-1": 89, "symmetry": "Ag", "allowed_in": "Raman", "gruneisen_parameter": 1.3, "slope_cm-1_per_GPa": 2.7, "kinetic_energy_and_motion": "Ag 92%"}, {"frequency_cm-1": 104, "symmetry": "Eu", "allowed_in": "infrared", "gruneisen_parameter": 1.2, "slope_cm-1_per_GPa": 2.7, "kinetic_energy_and_motion": "Ag 91%"}, {"frequency_cm-1": 107, "symmetry": "Au", "allowed_in": "infrared", "gruneisen_parameter": -0.1, "slope_cm-1_per_GPa": -0.1, "kinetic_energy_and_motion": "Ag 70%, F 30%"}, {"frequency_cm-1": 121, "symmetry": "Eu", "allowed_in": "infrared", "gruneisen_parameter": 1.1, "slope_cm-1_per_GPa": 2.9, "kinetic_energy_and_motion": "F 97%; bends TaF₆ groups"}, {"frequency_cm-1": 123, "symmetry": "Au", "allowed_in": "infrared", "gruneisen_parameter": 0.7, "slope_cm-1_per_GPa": 1.9, "kinetic_energy_and_motion": "F 90%; bends TaF₆ groups"}, {"frequency_cm-1": 130, "symmetry": "Eg", "allowed_in": "Raman", "gruneisen_parameter": 1.3, "slope_cm-1_per_GPa": 3.7, "kinetic_energy_and_motion": "Ag 74%, F 26%"}, {"frequency_cm-1": 142, "symmetry": "Ag", "allowed_in": "Raman", "gruneisen_parameter": 2.3, "slope_cm-1_per_GPa": 7.2, "kinetic_energy_and_motion": "F 95%; stretches Ag–F"}, {"frequency_cm-1": 149, "symmetry": "Eg", "allowed_in": "Raman", "gruneisen_parameter": 2.5, "slope_cm-1_per_GPa": 8.1, "kinetic_energy_and_motion": "F 75%, Ag 25%; stretches Ag–F"}, {"frequency_cm-1": 149, "symmetry": "Eu", "allowed_in": "infrared", "gruneisen_parameter": 1.7, "slope_cm-1_per_GPa": 5.7, "kinetic_energy_and_motion": "F 93%; stretches Ag–F"}, {"frequency_cm-1": 164, "symmetry": "Au", "allowed_in": "infrared", "gruneisen_parameter": 2.1, "slope_cm-1_per_GPa": 7.6, "kinetic_energy_and_motion": "F 84%, Ag 16%; stretches Ag–F"}, {"frequency_cm-1": 194, "symmetry": "Eu", "allowed_in": "infrared", "gruneisen_parameter": 2.13, "slope_cm-1_per_GPa": 9.2, "kinetic_energy_and_motion": "F 93%; stretches Ag–F"}, {"frequency_cm-1": 203, "symmetry": "Eg", "allowed_in": "Raman", "gruneisen_parameter": 2.08, "slope_cm-1_per_GPa": 9.4, "kinetic_energy_and_motion": "F 88%; stretches Ag–F"}, {"frequency_cm-1": 206, "symmetry": "Eu", "allowed_in": "infrared", "gruneisen_parameter": -0.1, "slope_cm-1_per_GPa": -0.5, "kinetic_energy_and_motion": "F 75%, Ta 24%; bends TaF₆ groups"}, {"frequency_cm-1": 209, "symmetry": "Au", "allowed_in": "infrared", "gruneisen_parameter": 0.4, "slope_cm-1_per_GPa": 1.9, "kinetic_energy_and_motion": "F 84%, Ta 15%; bends TaF₆ groups"}, {"frequency_cm-1": 220, "symmetry": "Au", "allowed_in": "infrared", "gruneisen_parameter": 2.0, "slope_cm-1_per_GPa": 9.8, "kinetic_energy_and_motion": "F 82%; stretches Ag–F"}, {"frequency_cm-1": 229, "symmetry": "Ag", "allowed_in": "Raman", "gruneisen_parameter": 1.55, "slope_cm-1_per_GPa": 7.9, "kinetic_energy_and_motion": "F 98%; stretches Ag–F"}, {"frequency_cm-1": 252, "symmetry": "Au", "allowed_in": "infrared", "gruneisen_parameter": 2.09, "slope_cm-1_per_GPa": 11.7, "kinetic_energy_and_motion": "F 82%, Ag 17%; stretches Ag–F"}, {"frequency_cm-1": 261, "symmetry": "Eg", "allowed_in": "Raman", "gruneisen_parameter": 0.01, "slope_cm-1_per_GPa": 0.1, "kinetic_energy_and_motion": "F 100%; bends TaF₆ groups"}, {"frequency_cm-1": 266, "symmetry": "Ag", "allowed_in": "Raman", "gruneisen_parameter": 0.2, "slope_cm-1_per_GPa": 1.2, "kinetic_energy_and_motion": "F 100%; bends TaF₆ groups"}, {"frequency_cm-1": 293, "symmetry": "Eg", "allowed_in": "Raman", "gruneisen_parameter": 1.97, "slope_cm-1_per_GPa": 12.9, "kinetic_energy_and_motion": "F 86%; stretches Ag–F"}, {"frequency_cm-1": 324, "symmetry": "Eu", "allowed_in": "infrared", "gruneisen_parameter": 1.9, "slope_cm-1_per_GPa": 13.7, "kinetic_energy_and_motion": "F 83%, Ag 17%; stretches Ag–F"}, {"frequency_cm-1": 366, "symmetry": "Ag", "allowed_in": "Raman", "gruneisen_parameter": 1.75, "slope_cm-1_per_GPa": 14.3, "kinetic_energy_and_motion": "F 85%; stretches Ag–F"}, {"frequency_cm-1": 551, "symmetry": "Au", "allowed_in": "infrared", "gruneisen_parameter": 0.1, "slope_cm-1_per_GPa": 1.3, "kinetic_energy_and_motion": "F 84%, Ta 16%; stretches Ta–F antisymmetrically"}, {"frequency_cm-1": 552, "symmetry": "Eu", "allowed_in": "infrared", "gruneisen_parameter": 0.13, "slope_cm-1_per_GPa": 1.6, "kinetic_energy_and_motion": "F 84%, Ta 16%; stretches Ta–F antisymmetrically"}, {"frequency_cm-1": 575, "symmetry": "Eg", "allowed_in": "Raman", "gruneisen_parameter": 0.27, "slope_cm-1_per_GPa": 3.5, "kinetic_energy_and_motion": "F 100%; stretches Ta–F antisymmetrically"}, {"frequency_cm-1": 678, "symmetry": "Ag", "allowed_in": "Raman", "gruneisen_parameter": 0.16, "slope_cm-1_per_GPa": 2.5, "kinetic_energy_and_motion": "F 100%; stretches Ta–F symmetrically"}], "bulk_modulus_GPa": 45, "percent_change_of_axes_for_1_percent_of_volume": {"a": 0.28, "c": 0.43}}, "ground_state": {"method": "r²SCAN", "program": "dft", "energy_above_hull_meV_per_atom": 52, "magnetic_order": "ferromagnetic", "kind_of_order_is_decided_in_this_method": false}, "notes_on_the_results": {"notes": ["The lines at 44 and 49 cm⁻¹ move too unevenly on the two sides to have a single slope. Squeezing and stretching give Grüneisen parameters of 1.28 and −3.48 at 44 cm⁻¹; 3.14 and −3.61 at 49 cm⁻¹. Any other figure for such a line is the mean of the two sides', and counts as no value.", "If it's really a metal, free electrons largely hide the infrared lines.", "A separate calculation of its harmonic spectrum, by frozen waves, found no imaginary mode at its own wavevectors.", "The remaining notes are on the crystal's structure and ground state.", "The magnetic order is undecided, since a rougher run with opposed spins, which are slight within the atomic spheres, ended near or below parallel spins and wasn't followed up.", "The ground state's Fermi level lies about 0.2 eV below a gap of about 1.5 eV, with 1 hole between them for every 19 atoms."]}, "run_times": {"this_property": ["r²SCAN relaxation in a fixed cell, 5 runs (19 atoms, 320 k-points, spin-polarised): from 23 s (1 step) to 73 s (6 steps) on 16 vCPUs (AMD EPYC), summing to 4.1 min.", "r²SCAN finite-difference Γ-point phonons with their ground state, 3 runs (19 atoms, 320 k-points, spin-polarised): 45 to 71 min each on 16 vCPUs (Intel Xeon), summing to 2.8 h.", "Together these used 45 vCPU-hours."]}}